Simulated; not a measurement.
{"formula": "K2HfBr2Cl4", "space_group": "C2/m", "property": "orbital make-up of the electronic states", "method": {"name": "r²SCAN+rVV10, with Löwdin's projections of the states", "program": "our DFT code", "known_error": "In our tests on 61 crystals, our DFT code and VASP agreed within 0.05 eV on a centre and 1 point on a share nine times in ten, but another choice of orbitals often changes a share by 10 to 60% of itself, and typically moves a centre by 0.1 eV, or by 0.3 for an early metal's d and 0.7 for a metal's p."}, "notes": ["Our DFT code projects the states on free atoms' orbitals, made orthogonal by Löwdin's method, and our own script averages over energy, so counts and shares are approximate.", "A shell's centre is the mean energy of the middle 80% of its filled states, over all its element's atoms, and its marks are the means around their 10% and 90% points. Its count includes its share of the bonds, so a formally empty shell has one too.", "Energies are from the valence-band top, and states are counted down to −17 eV. A shell may have gaps between its marks, so its centre is a mean and needn't be a level. Weight in a distant band can pull a mark far out, and the centre too.", "The shares of the highest filled and the lowest empty state are means over any states that are degenerate with them. Those within 0.3 eV can differ, since a flatter band nearby can outweigh that state.", "The rest of the states lies in shells that aren't named, such as most elements' outer s, or in no orbital, as between the atoms. Most metals' empty p shells aren't projected on, so their neighbours' counts and shares take in part of that weight.", "These states are calculated without spin–orbit coupling, which would split Br 4p and Hf 5d.", "The remaining notes are on the crystal's structure and ground state.", "The gap of a halide in r²SCAN+rVV10 is typically 25 to 35% too narrow, by our tests.", "With spin–orbit coupling a gap in r²SCAN+rVV10 is usually too narrow, so it needn't be nearer the real one than the gap without."], "values": {"filled_shells": {"K 3p": {"electrons_per_atom": 6.0, "centre_eV": -11.65, "lower_mark_eV": -11.7, "upper_mark_eV": -11.6}, "Hf 5d": {"electrons_per_atom": 2.5, "centre_eV": null, "lower_mark_eV": null, "upper_mark_eV": -1.7}, "Br 4p": {"electrons_per_atom": 5.5, "centre_eV": -0.93, "lower_mark_eV": -2.4, "upper_mark_eV": -0.1}, "Cl 3p": {"electrons_per_atom": 5.5, "centre_eV": -1.62, "lower_mark_eV": -2.9, "upper_mark_eV": -0.4}}, "shares_within_0.3_eV_of_the_valence_band_top_percent": {"Br 4p": 63, "Cl 3p": 35, "the rest": 1}, "shares_within_0.3_eV_of_the_conduction_band_bottom_percent": {"Hf 5d": 76, "Cl 3p": 11, "Br 4p": 6, "the rest": 8}, "shares_of_the_highest_filled_state_percent": {"Br 4p": 62, "Cl 3p": 37, "the rest": 1}, "shares_of_the_lowest_empty_state_percent": {"Hf 5d": 75, "Cl 3p": 9, "Br 4p": 7, "the rest": 9}}, "structure": {"cell": {"a": 12.504, "b": 7.031, "c": 7.184, "beta": 124.89}, "sites": [["K", "4i", 0.2472, 0, 0.7728], ["Hf", "2a", 0, 0, 0], ["Br", "4i", 0.2503, 0, 0.3182], ["Cl", "8j", 0.0339, 0.2445, 0.7965]], "relaxed_in": "r²SCAN+rVV10", "starting_structure": "a calculated one, made by putting other elements into a structure from the Materials Project or the Crystallography Open Database and relaxing it with the learned potential PET-OMat"}, "ground_state": {"method": "r²SCAN+rVV10", "program": "our DFT code", "energy_above_hull_meV_per_atom": 6, "magnetic_order": "none"}, "notes_on_the_results": {"notes": ["Part of Hf 5d lies far down, among the s bands, which pull its lower mark down to −13.4 eV, and can pull its centre too, which comes out at −3.39 eV, so neither is given as a value.", "The highest energy at which K 3p holds most of the states is −11.57 eV, and the next band begins 0.20 eV above that."]}, "run_times": {"this_property": ["Our DFT code, r²SCAN+rVV10 single point with density of states (9 atoms, 5×5×5 k-mesh, 1,210-point k-mesh for the density of states): 41 s on 16 vCPUs (Intel Xeon)."]}}